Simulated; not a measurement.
{"formula": "Sr2PtAg3", "space_group": "Cm", "property": "plasma frequency and Fermi velocity", "method": {"name": "r²SCAN", "program": "The DFT code and BoltzTraP2 26.3.1", "known_error": "In our tests on 28 metals, its plasma frequencies missed the measured ones by 13% in the median and were mostly too high, most of all in the magnets Fe and FeSn, at 1.7 and 2.6 times the measured."}, "notes": ["BoltzTraP2 interpolated the bands from 2799 irreducible k-points. The sums over the Fermi surface are at 300 K, without spin–orbit coupling. The plasma frequency is Drude's, unscreened. All electrons are taken to have one mean free path λ, which isn't calculated. Correlations that make electrons heavier are left out."], "structure": {"cell": {"a": 10.955, "b": 4.67, "c": 7.592, "beta": 131.32}, "sites": [["Sr", "2a", 0, 0, 0], ["Sr", "2a", 0.0974, 0, 0.6043], ["Pt", "2a", 0.3935, 0, 0.6084], ["Ag", "2a", 0.3889, 0, 0.217], ["Ag", "2a", 0.7096, 0, 0.0157], ["Ag", "2a", 0.7163, 0, 0.4109]], "relaxed_in": "r²SCAN", "starting_structure": "a calculated one from the Alexandria database"}, "values": {"plasma_frequency_eV": 3.72, "rms_fermi_velocity_1e5_m_per_s": 6.35, "resistivity_times_mean_free_path_1e-16_ohm_m2": 23.9, "lowest_plasma_frequency_eV": 3.36, "highest_plasma_frequency_eV": 4.12, "resistivity_times_mean_free_path_along_best_axis_1e-16_ohm_m2": 19.3, "resistivity_times_mean_free_path_along_worst_axis_1e-16_ohm_m2": 30.3}, "ground_state": {"method": "r²SCAN", "program": "dft", "energy_above_hull_meV_per_atom": 37, "magnetic_order": "none"}, "notes_on_the_results": {"notes": ["The plasma frequency is 4.12 eV along b, 3.63 at 18° from the normal to the bc plane and 3.36 at 18° from c, with a root mean square of 3.72. On their own k-mesh, these sums have 0.32 states per eV and atom at the Fermi level.", "The resistivity times λ is 19.3 × 10⁻¹⁶ Ω m² along b, 24.4 at 9° from the normal to the bc plane and 30.3 at 9° from c, with a harmonic mean of 23.9."]}, "run_times": {"this_property": ["r²SCAN single point with band energies (6 atoms, 320 k-points, bands at 139 k-points): 62 s on 4 vCPUs (Intel Xeon).", "r²SCAN single point with band energies, 7 runs (6 atoms, 320 k-points): from 12 s (bands at 320 k-points) to 63 s (bands at 1,399 k-points) on 16 vCPUs, summing to 4.4 min.", "BoltzTraP2, band interpolation and Boltzmann transport, 4 runs (6 atoms, 3 bands): from 5 s (139 irreducible k-points) to 33 s (2,799 irreducible k-points) on 4 vCPUs (Intel Xeon), summing to 50 s.", "Together these used 78 vCPU-minutes."]}}